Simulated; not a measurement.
{"material": "amorphous Sr₀.₈Al₀.₂O₀.₆₇N₀.₂₉ on 4H-SiC", "family": "amorphous insulators on GaN and silicon carbide", "design": {"channel": "4H-SiC", "host": "Sr", "guest": "Al", "share": 0.2, "nitrogen": 0.3}, "what": "one periodic stack of amorphous Sr₀.₈Al₀.₂O₀.₆₇N₀.₂₉ and 4H-SiC(0001), with two interfaces", "formula": "Al10Sr42C120H24N18O42Si120", "method": "Quenched from the melt with the learned potential PET-MAD, and partly relaxed in r²SCAN with the channel's inner planes held. The barriers use this stack's line-up, HSE06 edges for the channel, and dielectric-dependent PBE0 edges for the vibrating glass. The channel is two mirrored halves, whose backs are capped with hydrogen and face each other across a gap.", "check_against_measurements": {"summary": "Barriers for holes were compared with 18 photoemission values from three groups, mostly of simple oxides on GaN. A change of insulator within one group's values was 0.63 eV off, against 1.03 eV for predicting no change, but among the metal oxides alone it was hardly better than predicting no change. Barriers for electrons failed the same check (1.6 eV off, no better than no change), and oxynitrides, the interface's own dipole and the other properties are unchecked.", "properties": {"barrier for holes": {"bar": "missed, with an error in a change of 0.63 eV, where 0.5 was allowed and predicting no change gives 1.03", "least_change_taken_as_resolved": "0.65 eV"}}, "failed": {"barrier for electrons": "an error in a change of 1.63 eV, against a bar of 0.50 and 1.60 for predicting no change"}}, "known_limit": "Against 12 measured cases on GaN and SiC, ten of this method's conduction edges were within about 0.8 eV, as often high as low. MgO's was about 3 eV too low, and that of an oxide of Al and Ti 1.5 eV too high. So a change in the barrier for electrons between insulators was no better than predicting none.", "caveats": ["By our own rule, a cell is partly crystallised if its cations' strongest Bragg peak is over half a perfect crystal's. Glassy ones have 0.15 to 0.4 of it, and some lie between.", "The hybrid's gaps of these glasses can miss those of real films by about 2 eV either way. Silica's is 9.9 eV against a measured 8.9 (Afanas'ev and Stesmans, 2000), and MgO's barriers on GaN are 2.3 eV for holes and 0.1 for electrons, against a measured 1.2 and 2.8 (Supardan and colleagues, 2019)."], "quench_ps": 13.8, "partly_crystallised": false, "strongest_bragg_peak_of_the_cations": 0.219, "barriers_ev": {"electrons": null, "holes": null}, "r2scan_gap_at_one_k_point_ev": 0.064, "largest_force_left_ev_angstrom": 0.132, "structure_from_learned_potential": {"lattice_angstrom": [[9.228, 5.328, 0.0], [-9.228, 5.328, 0.0], [0.0, 0.0, 50.535]], "sites_fractional": [["Si", 0.9957, 0.4968, 0.5421], ["Si", 0.1695, 0.8321, 0.5431], ["Si", 0.9999, 0.0036, 0.544], ["Si", 0.1753, 0.3408, 0.5434], ["Si", 0.3345, 0.6675, 0.5395], ["Si", 0.333, 0.165, 0.5424], ["Si", 0.5023, 0.5024, 0.5382], ["Si", 0.6622, 0.8323, 0.5438], ["Si", 0.4982, 0.0002, 0.5371], ["Si", 0.6678, 0.3413, 0.5445], ["Si", 0.8365, 0.6687, 0.5422], ["Si", 0.8276, 0.1632, 0.5442], ["C", 0.1638, 0.6639, 0.5296], ["C", 0.3303, 0.9987, 0.5288], ["C", 0.1676, 0.1695, 0.5307], ["C", 0.3359, 0.5024, 0.5284], ["C", 0.5005, 0.8341, 0.5287], ["C", 0.4992, 0.3325, 0.5296], ["C", 0.6699, 0.6701, 0.5298], ["C", 0.8307, 0.9988, 0.5308], ["C", 0.6665, 0.1713, 0.5302], ["C", 0.8333, 0.5014, 0.5293], ["C", 0.0032, 0.8369, 0.5308], ["C", 0.0004, 0.3313, 0.5313], ["Si", 0.1658, 0.666, 0.4923], ["Si", 0.3322, 0.9997, 0.4918], ["Si", 0.1663, 0.1671, 0.493], ["Si", 0.3333, 0.5, 0.4915], ["Si", 0.5003, 0.8334, 0.4916], ["Si", 0.5, 0.3331, 0.4923], ["Si", 0.6678, 0.6676, 0.4922], ["Si", 0.8331, 0.9999, 0.4932], ["Si", 0.6672, 0.168, 0.4925], ["Si", 0.8332, 0.5, 0.4925], ["Si", 0.0007, 0.8342, 0.4931], ["Si", 0.9998, 0.3323, 0.4932], ["C", 0.1667, 0.5, 0.4801], ["C", 0.3333, 0.8333, 0.4801], ["C", 0.1667, 1.0, 0.4801], ["C", 0.3333, 0.3333, 0.4801], ["C", 0.5, 0.6667, 0.4801], ["C", 0.5, 0.1667, 0.4801], ["C", 0.6667, 0.5, 0.4801], ["C", 0.8333, 0.8333, 0.4801], ["C", 0.6667, 1.0, 0.4801], ["C", 0.8333, 0.3333, 0.4801], ["C", 0.0, 0.6667, 0.4801], ["C", 0.0, 0.1667, 0.4801], ["Si", 0.1667, 0.5, 0.4426], ["Si", 0.3333, 0.8333, 0.4426], ["Si", 0.1667, 1.0, 0.4426], ["Si", 0.3333, 0.3333, 0.4426], ["Si", 0.5, 0.6667, 0.4426], ["Si", 0.5, 0.1667, 0.4426], ["Si", 0.6667, 0.5, 0.4426], ["Si", 0.8333, 0.8333, 0.4426], ["Si", 0.6667, 1.0, 0.4426], ["Si", 0.8333, 0.3333, 0.4426], ["Si", 0.0, 0.6667, 0.4426], ["Si", 0.0, 0.1667, 0.4426], ["C", 0.1667, 0.6667, 0.4302], ["C", 0.3333, 0.0, 0.4302], ["C", 0.1667, 0.1667, 0.4302], ["C", 0.3333, 0.5, 0.4302], ["C", 0.5, 0.8333, 0.4302], ["C", 0.5, 0.3333, 0.4302], ["C", 0.6667, 0.6667, 0.4302], ["C", 0.8333, 0.0, 0.4302], ["C", 0.6667, 0.1667, 0.4302], ["C", 0.8333, 0.5, 0.4302], ["C", 0.0, 0.8333, 0.4302], ["C", 0.0, 0.3333, 0.4302], ["Si", 0.1667, 0.6667, 0.3928], ["Si", 0.3333, 0.0, 0.3928], ["Si", 0.1667, 0.1667, 0.3928], ["Si", 0.3333, 0.5, 0.3928], ["Si", 0.5, 0.8333, 0.3928], ["Si", 0.5, 0.3333, 0.3928], ["Si", 0.6667, 0.6667, 0.3928], ["Si", 0.8333, 0.0, 0.3928], ["Si", 0.6667, 0.1667, 0.3928], ["Si", 0.8333, 0.5, 0.3928], ["Si", 0.0, 0.8333, 0.3928], ["Si", 0.0, 0.3333, 0.3928], ["C", 1.0, 0.5, 0.3805], ["C", 0.1667, 0.8333, 0.3805], ["C", 0.0, 0.0, 0.3805], ["C", 0.1667, 0.3333, 0.3805], ["C", 0.3333, 0.6667, 0.3805], ["C", 0.3333, 0.1667, 0.3805], ["C", 0.5, 0.5, 0.3805], ["C", 0.6667, 0.8333, 0.3805], ["C", 0.5, 1.0, 0.3805], ["C", 0.6667, 0.3333, 0.3805], ["C", 0.8333, 0.6667, 0.3805], ["C", 0.8333, 0.1667, 0.3805], ["Si", 1.0, 0.5, 0.343], ["Si", 0.1667, 0.8333, 0.343], ["Si", 0.0, 0.0, 0.343], ["Si", 0.1667, 0.3333, 0.343], ["Si", 0.3333, 0.6667, 0.343], ["Si", 0.3333, 0.1667, 0.343], ["Si", 0.5, 0.5, 0.343], ["Si", 0.6667, 0.8333, 0.343], ["Si", 0.5, 1.0, 0.343], ["Si", 0.6667, 0.3333, 0.343], ["Si", 0.8333, 0.6667, 0.343], ["Si", 0.8333, 0.1667, 0.343], ["C", 0.1667, 0.6667, 0.3305], ["C", 0.3333, 0.0, 0.3305], ["C", 0.1667, 0.1667, 0.3305], ["C", 0.3333, 0.5, 0.3305], ["C", 0.5, 0.8333, 0.3305], ["C", 0.5, 0.3333, 0.3305], ["C", 0.6667, 0.6667, 0.3305], ["C", 0.8333, 0.0, 0.3305], ["C", 0.6667, 0.1667, 0.3305], ["C", 0.8333, 0.5, 0.3305], ["C", 0.0, 0.8333, 0.3305], ["C", 0.0, 0.3333, 0.3305], ["H", 0.1667, 0.6667, 0.3093], ["H", 0.3333, 0.0, 0.3093], ["H", 0.1667, 0.1667, 0.3093], ["H", 0.3333, 0.5, 0.3093], ["H", 0.5, 0.8333, 0.3093], ["H", 0.5, 0.3333, 0.3093], ["H", 0.6667, 0.6667, 0.3093], ["H", 0.8333, 0.0, 0.3093], ["H", 0.6667, 0.1667, 0.3093], ["H", 0.8333, 0.5, 0.3093], ["H", 0.0, 0.8333, 0.3093], ["H", 0.0, 0.3333, 0.3093], ["Si", 0.0026, 0.5113, 0.9974], ["Si", 0.1697, 0.8374, 0.0004], ["Si", 0.0046, 0.0136, 0.9938], ["Si", 0.1787, 0.3396, 0.9974], ["Si", 0.3371, 0.6727, 0.0009], ["Si", 0.3362, 0.1711, 0.0011], ["Si", 0.5071, 0.5018, 0.0044], ["Si", 0.6658, 0.832, 0.9982], ["Si", 0.5027, 0.0014, 0.0008], ["Si", 0.6749, 0.3368, 0.9975], ["Si", 0.8368, 0.6721, 0.001], ["Si", 0.8335, 0.166, 0.0083], ["C", 0.1687, 0.6697, 0.0123], ["C", 0.3363, 0.0027, 0.0128], ["C", 0.1696, 0.1725, 0.0114], ["C", 0.3368, 0.5047, 0.0126], ["C", 0.5039, 0.8366, 0.0125], ["C", 0.5062, 0.3331, 0.0127], ["C", 0.6714, 0.6726, 0.0133], ["C", 0.8342, 0.9982, 0.0115], ["C", 0.6667, 0.1684, 0.0128], ["C", 0.8371, 0.5038, 0.0124], ["C", 0.0046, 0.8427, 0.0107], ["C", 0.0045, 0.3385, 0.0096], ["Si", 0.1661, 0.6672, 0.0498], ["Si", 0.3332, 0.9999, 0.0501], ["Si", 0.1665, 0.1672, 0.0491], ["Si", 0.3337, 0.5002, 0.0501], ["Si", 0.5008, 0.8338, 0.0499], ["Si", 0.5014, 0.3335, 0.0501], ["Si", 0.6672, 0.6677, 0.0504], ["Si", 0.8336, 0.9983, 0.0498], ["Si", 0.6658, 0.1671, 0.0506], ["Si", 0.8342, 0.5008, 0.0495], ["Si", 0.0014, 0.836, 0.0489], ["Si", 0.0017, 0.3352, 0.0496], ["C", 0.1667, 0.5, 0.0622], ["C", 0.3333, 0.8333, 0.0622], ["C", 0.1667, 1.0, 0.0622], ["C", 0.3333, 0.3333, 0.0622], ["C", 0.5, 0.6667, 0.0622], ["C", 0.5, 0.1667, 0.0622], ["C", 0.6667, 0.5, 0.0622], ["C", 0.8333, 0.8333, 0.0622], ["C", 0.6667, 1.0, 0.0622], ["C", 0.8333, 0.3333, 0.0622], ["C", 0.0, 0.6667, 0.0622], ["C", 0.0, 0.1667, 0.0622], ["Si", 0.1667, 0.5, 0.0996], ["Si", 0.3333, 0.8333, 0.0996], ["Si", 0.1667, 1.0, 0.0996], ["Si", 0.3333, 0.3333, 0.0996], ["Si", 0.5, 0.6667, 0.0996], ["Si", 0.5, 0.1667, 0.0996], ["Si", 0.6667, 0.5, 0.0996], ["Si", 0.8333, 0.8333, 0.0996], ["Si", 0.6667, 1.0, 0.0996], ["Si", 0.8333, 0.3333, 0.0996], ["Si", 0.0, 0.6667, 0.0996], ["Si", 0.0, 0.1667, 0.0996], ["C", 0.1667, 0.6667, 0.1121], ["C", 0.3333, 0.0, 0.1121], ["C", 0.1667, 0.1667, 0.1121], ["C", 0.3333, 0.5, 0.1121], ["C", 0.5, 0.8333, 0.1121], ["C", 0.5, 0.3333, 0.1121], ["C", 0.6667, 0.6667, 0.1121], ["C", 0.8333, 0.0, 0.1121], ["C", 0.6667, 0.1667, 0.1121], ["C", 0.8333, 0.5, 0.1121], ["C", 0.0, 0.8333, 0.1121], ["C", 0.0, 0.3333, 0.1121], ["Si", 0.1667, 0.6667, 0.1495], ["Si", 0.3333, 0.0, 0.1495], ["Si", 0.1667, 0.1667, 0.1495], ["Si", 0.3333, 0.5, 0.1495], ["Si", 0.5, 0.8333, 0.1495], ["Si", 0.5, 0.3333, 0.1495], ["Si", 0.6667, 0.6667, 0.1495], ["Si", 0.8333, 0.0, 0.1495], ["Si", 0.6667, 0.1667, 0.1495], ["Si", 0.8333, 0.5, 0.1495], ["Si", 0.0, 0.8333, 0.1495], ["Si", 0.0, 0.3333, 0.1495], ["C", 1.0, 0.5, 0.1618], ["C", 0.1667, 0.8333, 0.1618], ["C", 0.0, 0.0, 0.1618], ["C", 0.1667, 0.3333, 0.1618], ["C", 0.3333, 0.6667, 0.1618], ["C", 0.3333, 0.1667, 0.1618], ["C", 0.5, 0.5, 0.1618], ["C", 0.6667, 0.8333, 0.1618], ["C", 0.5, 1.0, 0.1618], ["C", 0.6667, 0.3333, 0.1618], ["C", 0.8333, 0.6667, 0.1618], ["C", 0.8333, 0.1667, 0.1618], ["Si", 1.0, 0.5, 0.1993], ["Si", 0.1667, 0.8333, 0.1993], ["Si", 0.0, 0.0, 0.1993], ["Si", 0.1667, 0.3333, 0.1993], ["Si", 0.3333, 0.6667, 0.1993], ["Si", 0.3333, 0.1667, 0.1993], ["Si", 0.5, 0.5, 0.1993], ["Si", 0.6667, 0.8333, 0.1993], ["Si", 0.5, 1.0, 0.1993], ["Si", 0.6667, 0.3333, 0.1993], ["Si", 0.8333, 0.6667, 0.1993], ["Si", 0.8333, 0.1667, 0.1993], ["C", 0.1667, 0.6667, 0.2118], ["C", 0.3333, 0.0, 0.2118], ["C", 0.1667, 0.1667, 0.2118], ["C", 0.3333, 0.5, 0.2118], ["C", 0.5, 0.8333, 0.2118], ["C", 0.5, 0.3333, 0.2118], ["C", 0.6667, 0.6667, 0.2118], ["C", 0.8333, 0.0, 0.2118], ["C", 0.6667, 0.1667, 0.2118], ["C", 0.8333, 0.5, 0.2118], ["C", 0.0, 0.8333, 0.2118], ["C", 0.0, 0.3333, 0.2118], ["H", 0.1667, 0.6667, 0.2329], ["H", 0.3333, 0.0, 0.2329], ["H", 0.1667, 0.1667, 0.2329], ["H", 0.3333, 0.5, 0.2329], ["H", 0.5, 0.8333, 0.2329], ["H", 0.5, 0.3333, 0.2329], ["H", 0.6667, 0.6667, 0.2329], ["H", 0.8333, 0.0, 0.2329], ["H", 0.6667, 0.1667, 0.2329], ["H", 0.8333, 0.5, 0.2329], ["H", 0.0, 0.8333, 0.2329], ["H", 0.0, 0.3333, 0.2329], ["N", 0.5414, 0.8963, 0.8655], ["N", 0.7919, 0.5505, 0.9181], ["Al", 0.371, 0.0882, 0.8267], ["Sr", 0.8052, 0.8245, 0.6052], ["O", 0.7483, 0.9072, 0.8073], ["Sr", 0.9937, 0.5248, 0.9001], ["O", 0.1976, 0.3585, 0.9652], ["Sr", 0.0555, 0.9233, 0.7145], ["O", 0.8704, 0.9885, 0.7135], ["O", 0.9433, 0.1978, 0.7846], ["Sr", 0.8698, 0.0519, 0.668], ["Sr", 0.3139, 0.2391, 0.6576], ["N", 0.9982, 0.7006, 0.6821], ["O", 0.8387, 0.6636, 0.5745], ["O", 0.613, 0.7043, 0.9102], ["N", 0.6942, 0.336, 0.9647], ["Sr", 0.8149, 0.7739, 0.7764], ["N", 0.671, 0.3572, 0.5777], ["O", 0.0008, 0.011, 0.5763], ["Sr", 0.6019, 0.8389, 0.7126], ["Sr", 0.1301, 0.5219, 0.689], ["N", 0.7646, 0.1761, 0.8313], ["O", 0.6456, 0.5391, 0.867], ["O", 0.8154, 0.5707, 0.802], ["N", 0.4987, 0.1721, 0.8548], ["Al", 0.8377, 0.5111, 0.5913], ["O", 0.0631, 0.4852, 0.7359], ["Sr", 0.9368, 0.2645, 0.9517], ["Sr", 0.2707, 0.888, 0.7755], ["Sr", 0.464, 0.3832, 0.5977], ["O", 0.7113, 0.8194, 0.6489], ["O", 0.3569, 0.5315, 0.8416], ["O", 0.9849, 0.4983, 0.5747], ["Al", 0.8251, 0.5173, 0.9525], ["Sr", 0.4437, 0.748, 0.8162], ["Sr", 0.6381, 0.0742, 0.7802], ["O", 0.9202, 0.9172, 0.8755], ["Sr", 0.2175, 0.1926, 0.9295], ["Sr", 0.8328, 0.4989, 0.7168], ["Sr", 0.5308, 0.8734, 0.9318], ["O", 0.9052, 0.2943, 0.684], ["Sr", 0.5108, 0.1179, 0.7195], ["Sr", 0.1336, 0.1129, 0.7926], ["O", 0.8419, 0.2609, 0.9099], ["Al", 0.0229, 0.6477, 0.6489], ["Al", 0.3457, 0.0141, 0.9556], ["O", 0.0603, 0.907, 0.7642], ["N", 0.2066, 0.6762, 0.6435], ["Sr", 0.6113, 0.2643, 0.9181], ["Sr", 0.7082, 0.7756, 0.8536], ["Sr", 0.3146, 0.6143, 0.7499], ["Sr", 0.3947, 0.3379, 0.8636], ["Sr", 0.6812, 0.2513, 0.6601], ["Sr", 0.2115, 0.6388, 0.5963], ["Sr", 0.8575, 0.1208, 0.877], ["Sr", 0.0488, 0.7215, 0.8254], ["Al", 0.6413, 0.5539, 0.9018], ["Sr", 0.4535, 0.6841, 0.6528], ["Sr", 0.1133, 0.4142, 0.8304], ["N", 0.7063, 0.2937, 0.7519], ["Al", 0.8599, 0.0973, 0.8147], ["O", 0.2057, 0.37, 0.5751], ["O", 0.4961, 0.0042, 0.968], ["N", 0.4212, 0.1191, 0.6325], ["Sr", 0.0144, 0.2234, 0.602], ["O", 0.154, 0.1884, 0.8821], ["O", 0.8255, 0.6649, 0.969], ["O", 0.6528, 0.8168, 0.9662], ["N", 0.1796, 0.988, 0.8375], ["Sr", 0.452, 0.5451, 0.9492], ["O", 0.0723, 0.1094, 0.636], ["Al", 0.0757, 0.0467, 0.8582], ["O", 0.6179, 0.381, 0.689], ["O", 0.3402, 0.1627, 0.9688], ["Sr", 0.3896, 0.6425, 0.8841], ["O", 0.1959, 0.8436, 0.9668], ["O", 0.6386, 0.8167, 0.5751], ["O", 0.3821, 0.1795, 0.7962], ["O", 0.3424, 0.156, 0.574], ["O", 0.463, 0.4052, 0.911], ["O", 0.5703, 0.005, 0.6829], ["O", 0.2944, 0.1259, 0.7023], ["O", 0.4658, 0.4815, 0.6395], ["Sr", 0.1803, 0.9913, 0.6067], ["Sr", 0.9078, 0.2183, 0.73], ["Sr", 0.3251, 0.9242, 0.6672], ["Sr", 0.7206, 0.6037, 0.6607], ["N", 0.2523, 0.7046, 0.9161], ["O", 0.1921, 0.6386, 0.7962], ["O", 0.3865, 0.5896, 0.6994], ["O", 0.0113, 0.5331, 0.8536], ["N", 0.9989, 0.0378, 0.9612], ["Sr", 0.8575, 0.8253, 0.933], ["Al", 0.1897, 0.6786, 0.9502], ["Al", 0.579, 0.0563, 0.8448], ["O", 0.0145, 0.1348, 0.8341], ["Sr", 0.7466, 0.4021, 0.8448], ["O", 0.8076, 0.1542, 0.576], ["N", 0.869, 0.5589, 0.6261], ["N", 0.6609, 0.593, 0.7385], ["N", 0.0096, 0.5333, 0.9628], ["Sr", 0.3095, 0.9285, 0.8824], ["O", 0.1894, 0.8292, 0.5748], ["Sr", 0.5882, 0.393, 0.7796], ["O", 0.4434, 0.973, 0.8155], ["Sr", 0.558, 0.1061, 0.594], ["Sr", 0.4362, 0.3985, 0.712], ["Sr", 0.9423, 0.4412, 0.7782], ["N", 0.5603, 0.6012, 0.7494], ["N", 0.4601, 0.8868, 0.7484], ["O", 0.3361, 0.6789, 0.9682], ["O", 0.3644, 0.0525, 0.9225]]}, "structure_after_r2scan": {"lattice_angstrom": [[9.228, 5.328, 0.0], [-9.228, 5.328, 0.0], [0.0, 0.0, 50.535]], "sites_fractional": [["Si", 0.9945, 0.497, 0.5424], ["Si", 0.1685, 0.8285, 0.5429], ["Si", 0.9976, 0.0007, 0.5442], ["Si", 0.1718, 0.3365, 0.544], ["Si", 0.3308, 0.6657, 0.544], ["Si", 0.3301, 0.1632, 0.5425], ["Si", 0.5008, 0.5006, 0.5342], ["Si", 0.6623, 0.8303, 0.5443], ["Si", 0.4999, 0.0001, 0.5336], ["Si", 0.6659, 0.3412, 0.5447], ["Si", 0.836, 0.6676, 0.542], ["Si", 0.8267, 0.1614, 0.5448], ["C", 0.1618, 0.662, 0.5294], ["C", 0.3308, 0.9987, 0.529], ["C", 0.1656, 0.1669, 0.5308], ["C", 0.3343, 0.5017, 0.5295], ["C", 0.4988, 0.8325, 0.5299], ["C", 0.4972, 0.3298, 0.5295], ["C", 0.6695, 0.6692, 0.5295], ["C", 0.8294, 0.9973, 0.531], ["C", 0.6668, 0.1718, 0.5305], ["C", 0.8314, 0.4999, 0.5293], ["C", 0.0027, 0.8358, 0.5309], ["C", 0.9988, 0.3302, 0.5318], ["Si", 0.1654, 0.6653, 0.4928], ["Si", 0.3317, 0.9994, 0.4916], ["Si", 0.1659, 0.1668, 0.4932], ["Si", 0.3329, 0.5005, 0.492], ["Si", 0.4993, 0.8325, 0.4921], ["Si", 0.4994, 0.3324, 0.492], ["Si", 0.6683, 0.668, 0.4919], ["Si", 0.8328, 0.9996, 0.4935], ["Si", 0.6679, 0.1686, 0.4923], ["Si", 0.8333, 0.5001, 0.4926], ["Si", 0.0006, 0.8334, 0.4932], ["Si", 0.9999, 0.3319, 0.4936], ["C", 0.1667, 0.5, 0.4801], ["C", 0.3333, 0.8333, 0.4801], ["C", 0.1667, 1.0, 0.4801], ["C", 0.3333, 0.3333, 0.4801], ["C", 0.5, 0.6667, 0.4801], ["C", 0.5, 0.1667, 0.4801], ["C", 0.6667, 0.5, 0.4801], ["C", 0.8333, 0.8333, 0.4801], ["C", 0.6667, 1.0, 0.4801], ["C", 0.8333, 0.3333, 0.4801], ["C", 0.0, 0.6667, 0.4801], ["C", 0.0, 0.1667, 0.4801], ["Si", 0.1667, 0.5, 0.4426], ["Si", 0.3333, 0.8333, 0.4426], ["Si", 0.1667, 1.0, 0.4426], ["Si", 0.3333, 0.3333, 0.4426], ["Si", 0.5, 0.6667, 0.4426], ["Si", 0.5, 0.1667, 0.4426], ["Si", 0.6667, 0.5, 0.4426], ["Si", 0.8333, 0.8333, 0.4426], ["Si", 0.6667, 1.0, 0.4426], ["Si", 0.8333, 0.3333, 0.4426], ["Si", 0.0, 0.6667, 0.4426], ["Si", 0.0, 0.1667, 0.4426], ["C", 0.1667, 0.6667, 0.4302], ["C", 0.3333, 0.0, 0.4302], ["C", 0.1667, 0.1667, 0.4302], ["C", 0.3333, 0.5, 0.4302], ["C", 0.5, 0.8333, 0.4302], ["C", 0.5, 0.3333, 0.4302], ["C", 0.6667, 0.6667, 0.4302], ["C", 0.8333, 0.0, 0.4302], ["C", 0.6667, 0.1667, 0.4302], ["C", 0.8333, 0.5, 0.4302], ["C", 0.0, 0.8333, 0.4302], ["C", 0.0, 0.3333, 0.4302], ["Si", 0.1667, 0.6667, 0.3928], ["Si", 0.3333, 0.0, 0.3928], ["Si", 0.1667, 0.1667, 0.3928], ["Si", 0.3333, 0.5, 0.3928], ["Si", 0.5, 0.8333, 0.3928], ["Si", 0.5, 0.3333, 0.3928], ["Si", 0.6667, 0.6667, 0.3928], ["Si", 0.8333, 0.0, 0.3928], ["Si", 0.6667, 0.1667, 0.3928], ["Si", 0.8333, 0.5, 0.3928], ["Si", 0.0, 0.8333, 0.3928], ["Si", 0.0, 0.3333, 0.3928], ["C", 1.0, 0.5, 0.3805], ["C", 0.1667, 0.8333, 0.3805], ["C", 0.0, 0.0, 0.3805], ["C", 0.1667, 0.3333, 0.3805], ["C", 0.3333, 0.6667, 0.3805], ["C", 0.3333, 0.1667, 0.3805], ["C", 0.5, 0.5, 0.3805], ["C", 0.6667, 0.8333, 0.3805], ["C", 0.5, 1.0, 0.3805], ["C", 0.6667, 0.3333, 0.3805], ["C", 0.8333, 0.6667, 0.3805], ["C", 0.8333, 0.1667, 0.3805], ["Si", 1.0, 0.5, 0.343], ["Si", 0.1667, 0.8333, 0.343], ["Si", 0.0, 0.0, 0.343], ["Si", 0.1667, 0.3333, 0.343], ["Si", 0.3333, 0.6667, 0.343], ["Si", 0.3333, 0.1667, 0.343], ["Si", 0.5, 0.5, 0.343], ["Si", 0.6667, 0.8333, 0.343], ["Si", 0.5, 1.0, 0.343], ["Si", 0.6667, 0.3333, 0.343], ["Si", 0.8333, 0.6667, 0.343], ["Si", 0.8333, 0.1667, 0.343], ["C", 0.1667, 0.6667, 0.3305], ["C", 0.3333, 0.0, 0.3305], ["C", 0.1667, 0.1667, 0.3305], ["C", 0.3333, 0.5, 0.3305], ["C", 0.5, 0.8333, 0.3305], ["C", 0.5, 0.3333, 0.3305], ["C", 0.6667, 0.6667, 0.3305], ["C", 0.8333, 0.0, 0.3305], ["C", 0.6667, 0.1667, 0.3305], ["C", 0.8333, 0.5, 0.3305], ["C", 0.0, 0.8333, 0.3305], ["C", 0.0, 0.3333, 0.3305], ["H", 0.1667, 0.6667, 0.3093], ["H", 0.3333, 0.0, 0.3093], ["H", 0.1667, 0.1667, 0.3093], ["H", 0.3333, 0.5, 0.3093], ["H", 0.5, 0.8333, 0.3093], ["H", 0.5, 0.3333, 0.3093], ["H", 0.6667, 0.6667, 0.3093], ["H", 0.8333, 0.0, 0.3093], ["H", 0.6667, 0.1667, 0.3093], ["H", 0.8333, 0.5, 0.3093], ["H", 0.0, 0.8333, 0.3093], ["H", 0.0, 0.3333, 0.3093], ["Si", 0.9999, 0.5066, 0.9978], ["Si", 0.1665, 0.8326, 0.0008], ["Si", 0.0026, 0.0091, 0.9944], ["Si", 0.1765, 0.3365, 0.9978], ["Si", 0.3349, 0.6686, 0.001], ["Si", 0.3354, 0.1692, 0.0009], ["Si", 0.5064, 0.4996, 0.0013], ["Si", 0.6638, 0.8288, 0.9979], ["Si", 0.5004, 0.9982, 0.0004], ["Si", 0.6725, 0.3337, 0.9986], ["Si", 0.8347, 0.6693, 0.0011], ["Si", 0.831, 0.1637, 0.0092], ["C", 0.1666, 0.6664, 0.0126], ["C", 0.3342, 0.9998, 0.0126], ["C", 0.1684, 0.1693, 0.0116], ["C", 0.3346, 0.5019, 0.0126], ["C", 0.502, 0.8341, 0.0123], ["C", 0.5042, 0.3306, 0.0128], ["C", 0.6705, 0.6709, 0.0132], ["C", 0.8325, 0.9968, 0.0113], ["C", 0.6641, 0.1645, 0.0132], ["C", 0.8356, 0.5019, 0.0129], ["C", 0.0028, 0.8393, 0.011], ["C", 0.0023, 0.3353, 0.0102], ["Si", 0.1657, 0.6664, 0.0498], ["Si", 0.3331, 0.9996, 0.0499], ["Si", 0.1668, 0.1669, 0.049], ["Si", 0.334, 0.4997, 0.0496], ["Si", 0.5004, 0.8331, 0.0497], ["Si", 0.5011, 0.3338, 0.0497], ["Si", 0.6664, 0.6669, 0.0498], ["Si", 0.833, 0.9976, 0.0499], ["Si", 0.6646, 0.1661, 0.0508], ["Si", 0.8338, 0.5007, 0.0496], ["Si", 0.001, 0.8354, 0.0489], ["Si", 0.0018, 0.3351, 0.0498], ["C", 0.1667, 0.5, 0.0622], ["C", 0.3333, 0.8333, 0.0622], ["C", 0.1667, 1.0, 0.0622], ["C", 0.3333, 0.3333, 0.0622], ["C", 0.5, 0.6667, 0.0622], ["C", 0.5, 0.1667, 0.0622], ["C", 0.6667, 0.5, 0.0622], ["C", 0.8333, 0.8333, 0.0622], ["C", 0.6667, 1.0, 0.0622], ["C", 0.8333, 0.3333, 0.0622], ["C", 0.0, 0.6667, 0.0622], ["C", 0.0, 0.1667, 0.0622], ["Si", 0.1667, 0.5, 0.0996], ["Si", 0.3333, 0.8333, 0.0996], ["Si", 0.1667, 1.0, 0.0996], ["Si", 0.3333, 0.3333, 0.0996], ["Si", 0.5, 0.6667, 0.0996], ["Si", 0.5, 0.1667, 0.0996], ["Si", 0.6667, 0.5, 0.0996], ["Si", 0.8333, 0.8333, 0.0996], ["Si", 0.6667, 1.0, 0.0996], ["Si", 0.8333, 0.3333, 0.0996], ["Si", 0.0, 0.6667, 0.0996], ["Si", 0.0, 0.1667, 0.0996], ["C", 0.1667, 0.6667, 0.1121], ["C", 0.3333, 0.0, 0.1121], ["C", 0.1667, 0.1667, 0.1121], ["C", 0.3333, 0.5, 0.1121], ["C", 0.5, 0.8333, 0.1121], ["C", 0.5, 0.3333, 0.1121], ["C", 0.6667, 0.6667, 0.1121], ["C", 0.8333, 0.0, 0.1121], ["C", 0.6667, 0.1667, 0.1121], ["C", 0.8333, 0.5, 0.1121], ["C", 0.0, 0.8333, 0.1121], ["C", 0.0, 0.3333, 0.1121], ["Si", 0.1667, 0.6667, 0.1495], ["Si", 0.3333, 0.0, 0.1495], ["Si", 0.1667, 0.1667, 0.1495], ["Si", 0.3333, 0.5, 0.1495], ["Si", 0.5, 0.8333, 0.1495], ["Si", 0.5, 0.3333, 0.1495], ["Si", 0.6667, 0.6667, 0.1495], ["Si", 0.8333, 0.0, 0.1495], ["Si", 0.6667, 0.1667, 0.1495], ["Si", 0.8333, 0.5, 0.1495], ["Si", 0.0, 0.8333, 0.1495], ["Si", 0.0, 0.3333, 0.1495], ["C", 1.0, 0.5, 0.1618], ["C", 0.1667, 0.8333, 0.1618], ["C", 0.0, 0.0, 0.1618], ["C", 0.1667, 0.3333, 0.1618], ["C", 0.3333, 0.6667, 0.1618], ["C", 0.3333, 0.1667, 0.1618], ["C", 0.5, 0.5, 0.1618], ["C", 0.6667, 0.8333, 0.1618], ["C", 0.5, 1.0, 0.1618], ["C", 0.6667, 0.3333, 0.1618], ["C", 0.8333, 0.6667, 0.1618], ["C", 0.8333, 0.1667, 0.1618], ["Si", 1.0, 0.5, 0.1993], ["Si", 0.1667, 0.8333, 0.1993], ["Si", 0.0, 0.0, 0.1993], ["Si", 0.1667, 0.3333, 0.1993], ["Si", 0.3333, 0.6667, 0.1993], ["Si", 0.3333, 0.1667, 0.1993], ["Si", 0.5, 0.5, 0.1993], ["Si", 0.6667, 0.8333, 0.1993], ["Si", 0.5, 1.0, 0.1993], ["Si", 0.6667, 0.3333, 0.1993], ["Si", 0.8333, 0.6667, 0.1993], ["Si", 0.8333, 0.1667, 0.1993], ["C", 0.1667, 0.6667, 0.2118], ["C", 0.3333, 0.0, 0.2118], ["C", 0.1667, 0.1667, 0.2118], ["C", 0.3333, 0.5, 0.2118], ["C", 0.5, 0.8333, 0.2118], ["C", 0.5, 0.3333, 0.2118], ["C", 0.6667, 0.6667, 0.2118], ["C", 0.8333, 0.0, 0.2118], ["C", 0.6667, 0.1667, 0.2118], ["C", 0.8333, 0.5, 0.2118], ["C", 0.0, 0.8333, 0.2118], ["C", 0.0, 0.3333, 0.2118], ["H", 0.1667, 0.6667, 0.2329], ["H", 0.3333, 0.0, 0.2329], ["H", 0.1667, 0.1667, 0.2329], ["H", 0.3333, 0.5, 0.2329], ["H", 0.5, 0.8333, 0.2329], ["H", 0.5, 0.3333, 0.2329], ["H", 0.6667, 0.6667, 0.2329], ["H", 0.8333, 0.0, 0.2329], ["H", 0.6667, 0.1667, 0.2329], ["H", 0.8333, 0.5, 0.2329], ["H", 0.0, 0.8333, 0.2329], ["H", 0.0, 0.3333, 0.2329], ["N", 0.5423, 0.8932, 0.8739], ["N", 0.7835, 0.5315, 0.9189], ["Al", 0.3352, 0.0329, 0.8282], ["Sr", 0.8038, 0.8116, 0.6075], ["O", 0.7067, 0.8531, 0.81], ["Sr", 0.9825, 0.4966, 0.9029], ["O", 0.1885, 0.3488, 0.9654], ["Sr", 0.0123, 0.8604, 0.7179], ["O", 0.8284, 0.9263, 0.7165], ["O", 0.9011, 0.1331, 0.784], ["Sr", 0.8569, 0.9952, 0.6704], ["Sr", 0.3012, 0.1988, 0.6585], ["N", 0.9505, 0.6405, 0.6851], ["O", 0.8358, 0.6627, 0.5742], ["O", 0.6002, 0.681, 0.9094], ["N", 0.6976, 0.3289, 0.9662], ["Sr", 0.7735, 0.7063, 0.7807], ["N", 0.6613, 0.3561, 0.5779], ["O", 0.9958, 0.0055, 0.5764], ["Sr", 0.5613, 0.7851, 0.716], ["Sr", 0.0834, 0.4617, 0.6898], ["N", 0.7343, 0.1326, 0.831], ["O", 0.6415, 0.5181, 0.8678], ["O", 0.7934, 0.5129, 0.806], ["N", 0.4749, 0.1398, 0.853], ["Al", 0.83, 0.5087, 0.5909], ["O", 0.0137, 0.4238, 0.7372], ["Sr", 0.9228, 0.2439, 0.9537], ["Sr", 0.2298, 0.8238, 0.7787], ["Sr", 0.4508, 0.3956, 0.5945], ["O", 0.6787, 0.7722, 0.6503], ["O", 0.3533, 0.506, 0.8417], ["O", 0.9781, 0.4959, 0.575], ["Al", 0.8227, 0.5091, 0.9534], ["Sr", 0.4265, 0.6917, 0.8102], ["Sr", 0.5953, 0.0227, 0.7829], ["O", 0.9134, 0.9113, 0.8826], ["Sr", 0.2016, 0.175, 0.9292], ["Sr", 0.7842, 0.4461, 0.7199], ["Sr", 0.531, 0.8692, 0.9295], ["O", 0.8718, 0.2245, 0.6843], ["Sr", 0.4558, 0.0557, 0.7245], ["Sr", 0.0934, 0.0525, 0.7925], ["O", 0.8202, 0.234, 0.9127], ["Al", 0.9939, 0.6144, 0.651], ["Al", 0.3346, 0.0035, 0.9561], ["O", 0.0198, 0.8406, 0.767], ["N", 0.1738, 0.6298, 0.6476], ["Sr", 0.5957, 0.2466, 0.9229], ["Sr", 0.7, 0.7606, 0.8584], ["Sr", 0.2628, 0.5504, 0.7502], ["Sr", 0.3906, 0.3166, 0.8643], ["Sr", 0.6398, 0.1764, 0.6647], ["Sr", 0.1951, 0.6347, 0.5987], ["Sr", 0.8359, 0.1015, 0.8782], ["Sr", 0.0307, 0.6665, 0.8284], ["Al", 0.6317, 0.5315, 0.9026], ["Sr", 0.4179, 0.636, 0.6558], ["Sr", 0.1028, 0.3619, 0.8346], ["N", 0.6612, 0.2387, 0.7548], ["Al", 0.8237, 0.0452, 0.8151], ["O", 0.1996, 0.3571, 0.576], ["O", 0.4913, 0.0007, 0.9673], ["N", 0.4035, 0.0689, 0.6343], ["Sr", 0.0043, 0.2079, 0.6036], ["O", 0.1403, 0.1906, 0.8779], ["O", 0.8279, 0.6599, 0.9691], ["O", 0.6502, 0.8155, 0.9658], ["N", 0.1483, 0.939, 0.8417], ["Sr", 0.4316, 0.5334, 0.9476], ["O", 0.0453, 0.0652, 0.6359], ["Al", 0.0559, 0.0205, 0.8602], ["O", 0.5761, 0.3269, 0.6898], ["O", 0.3362, 0.1572, 0.9685], ["Sr", 0.376, 0.6267, 0.8833], ["O", 0.1889, 0.8338, 0.9672], ["O", 0.6404, 0.8052, 0.5756], ["O", 0.3386, 0.0995, 0.7954], ["O", 0.3411, 0.1572, 0.5744], ["O", 0.4539, 0.3819, 0.9117], ["O", 0.5183, 0.9469, 0.6889], ["O", 0.2491, 0.0673, 0.7036], ["O", 0.4292, 0.4361, 0.6391], ["Sr", 0.1715, 0.981, 0.6056], ["Sr", 0.8608, 0.1571, 0.7317], ["Sr", 0.2858, 0.8764, 0.6695], ["Sr", 0.6848, 0.5501, 0.6602], ["N", 0.2432, 0.6863, 0.9166], ["O", 0.1578, 0.5727, 0.7975], ["O", 0.3468, 0.5347, 0.7024], ["O", 0.9967, 0.4792, 0.8567], ["N", 0.9939, 0.0289, 0.9616], ["Sr", 0.8461, 0.8148, 0.9333], ["Al", 0.1846, 0.6686, 0.9508], ["Al", 0.5537, 0.0169, 0.8469], ["O", 0.9753, 0.0756, 0.8341], ["Sr", 0.73, 0.3629, 0.8478], ["O", 0.8008, 0.149, 0.5765], ["N", 0.8605, 0.5679, 0.625], ["N", 0.6118, 0.5321, 0.744], ["N", 0.0058, 0.5235, 0.9632], ["Sr", 0.2913, 0.9027, 0.8846], ["O", 0.1968, 0.831, 0.5744], ["Sr", 0.5503, 0.3295, 0.7856], ["O", 0.4037, 0.9061, 0.8207], ["Sr", 0.5358, 0.0977, 0.5929], ["Sr", 0.4011, 0.3481, 0.716], ["Sr", 0.9041, 0.3783, 0.7813], ["N", 0.5136, 0.5259, 0.7592], ["N", 0.4215, 0.8268, 0.753], ["O", 0.3316, 0.6741, 0.9686], ["O", 0.3417, 0.037, 0.9228]]}, "definitions": "The barrier for holes is the channel's valence edge less the insulator's, and that for electrons is the insulator's conduction edge less the channel's. By our own rule, the glass's valence edge passes over one filled level for every 20 anions, which in oxides usually puts it 0.2 to 0.7 eV under the highest, and with nitrogen can put it further. Its conduction edge passes over up to as many empty levels that are spread over fewer than ten atoms.", "notes_on_the_results": {"why_null": "Most of this design's stacks have no gap, so charge can cross their interfaces and pin the line-up. The mean barriers are left null, as are those of each stack with no gap."}, "run_times": ["r²SCAN and HSE06 on the channel's crystal (8 atoms): 8 s on 16 vCPUs (Intel Xeon).", "melt, quench and vibrations of the glass with PET-MAD, 6 runs (108 atoms): 1,659 to 2,059 s each on 4 vCPUs (AMD EPYC).", "r²SCAN relaxation of the glass in the DFT code, 5 runs (108 atoms): 147 to 1,600 s each on 16 vCPUs (AMD EPYC, Intel Xeon).", "levels of the glass in the DFT code, once with HSE06 and twice with dielectric-dependent PBE0, 5 runs (108 atoms): 513 to 756 s each on 16 vCPUs (Intel Xeon).", "r²SCAN relaxation of the glass in the DFT code, with no result: 1,129 s on 16 vCPUs (Intel Xeon).", "melt and quench of the insulator on the channel with PET-MAD, 10 runs (280 atoms): 734 to 1,917 s each on 16 vCPUs (AMD EPYC, Intel Xeon).", "r²SCAN relaxation of the stack in the DFT code, 10 runs (376 atoms): 388 to 1,860 s each on 16 vCPUs (Intel Xeon)."]}